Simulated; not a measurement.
{"material": "amorphous Si₀.₆Ge₀.₄O₁.₄₅N₀.₃₆ on GaN", "family": "amorphous insulators on GaN and silicon carbide", "design": {"channel": "GaN", "host": "Si", "guest": "Ge", "share": 0.4, "nitrogen": 0.2}, "what": "one cell of amorphous Si₀.₆Ge₀.₄O₁.₄₅N₀.₃₆", "formula": "Ge17N16O60Si25", "method": "Quenched from the melt with the learned potential PET-MAD, which also gave the vibrations, and relaxed with its cell in r²SCAN (our DFT code). The gap with vibrations is from one snapshot, so its difference from the gap at rest is noisy. A gap is at Γ. It passes over one filled level for every 20 anions, and up to as many empty ones that are spread over fewer than ten atoms. The optical permittivity is from r²SCAN in VASP.", "check_against_measurements": {"summary": "Barriers for holes were compared with 18 photoemission values from three groups, mostly of simple oxides on GaN. A change of insulator within one group's values was 0.63 eV off, against 1.03 eV for predicting no change, but among the metal oxides alone it was hardly better than predicting no change. Barriers for electrons failed the same check (1.6 eV off, no better than no change), and oxynitrides, the interface's own dipole and the other properties are unchecked.", "properties": {"barrier for holes": {"bar": "missed, with an error in a change of 0.63 eV, where 0.5 was allowed and predicting no change gives 1.03", "least_change_taken_as_resolved": "0.65 eV"}}, "failed": {"barrier for electrons": "an error in a change of 1.63 eV, against a bar of 0.50 and 1.60 for predicting no change"}}, "known_limit": "Against 12 measured cases on GaN and SiC, ten of this method's conduction edges were within about 0.8 eV, as often high as low. MgO's was about 3 eV too low, and that of an oxide of Al and Ti 1.5 eV too high. So a change in the barrier for electrons between insulators was no better than predicting none.", "caveats": ["By our own rule, a cell is partly crystallised if its cations' strongest Bragg peak is over half a perfect crystal's. Glassy ones have 0.15 to 0.4 of it, and some lie between.", "The hybrid's gaps of these glasses can miss those of real films by about 2 eV either way. Silica's is 9.9 eV against a measured 8.9 (Afanas'ev and Stesmans, 2000), and MgO's barriers on GaN are 2.3 eV for holes and 0.1 for electrons, against a measured 1.2 and 2.8 (Supardan and colleagues, 2019)."], "quench_ps": 13.8, "partly_crystallised": false, "density_g_cm3": 2.874, "optical_permittivity_zz": 2.583, "gap_ev": {"r2scan": 3.791, "hse06": 3.819, "dielectric_dependent_pbe0": 5.777, "dielectric_dependent_pbe0_with_vibrations": 5.942}, "cations": {"Ge": {"anions_around": 3.647, "median_bond_angstrom": 1.775}, "Si": {"anions_around": 4.0, "median_bond_angstrom": 1.63}}, "largest_force_left_ev_angstrom": 0.042, "structure_from_learned_potential": {"lattice_angstrom": [[12.183, 0.0, 0.0], [0.0, 12.183, 0.0], [0.0, 0.0, 12.183]], "sites_fractional": [["O", 0.8383, 0.5631, 0.3974], ["Si", 0.243, 0.6354, 0.1912], ["O", 0.3023, 0.4212, 0.5066], ["O", 0.4952, 0.8808, 0.1045], ["O", 0.5912, 0.8402, 0.9145], ["N", 0.9964, 0.0011, 0.4159], ["Ge", 0.569, 0.1807, 0.9644], ["Ge", 0.961, 0.0803, 0.7824], ["Si", 0.4655, 0.9148, 0.5914], ["O", 0.4046, 0.6127, 0.6034], ["O", 0.9114, 0.4605, 0.5641], ["Si", 0.8474, 0.5278, 0.0225], ["Si", 0.6962, 0.6502, 0.0598], ["O", 0.4245, 0.4561, 0.1289], ["Ge", 0.0817, 0.4607, 0.979], ["Ge", 0.5048, 0.5864, 0.2776], ["Ge", 0.4858, 0.9189, 0.9697], ["Ge", 0.6199, 0.1735, 0.5606], ["Ge", 0.119, 0.9452, 0.5009], ["O", 0.2565, 0.6662, 0.4662], ["N", 0.4894, 0.0616, 0.9201], ["O", 0.6742, 0.7258, 0.3916], ["Ge", 0.6213, 0.8225, 0.7764], ["O", 0.6415, 0.1202, 0.2942], ["Ge", 0.4989, 0.6329, 0.886], ["O", 0.0947, 0.1372, 0.7834], ["O", 0.569, 0.8699, 0.2886], ["Si", 0.036, 0.2893, 0.3929], ["Si", 0.7174, 0.3255, 0.004], ["O", 0.359, 0.6248, 0.2541], ["N", 0.7874, 0.6964, 0.6062], ["O", 0.2813, 0.3364, 0.8988], ["Si", 0.8722, 0.1891, 0.5717], ["O", 0.5231, 0.476, 0.3887], ["Si", 0.798, 0.4088, 0.6144], ["Ge", 0.7928, 0.6843, 0.4555], ["O", 0.3517, 0.2075, 0.4456], ["O", 0.2786, 0.1348, 0.9771], ["N", 0.6592, 0.2721, 0.88], ["O", 0.1614, 0.2965, 0.4267], ["Si", 0.5114, 0.4777, 0.0275], ["Si", 0.1854, 0.0731, 0.7102], ["N", 0.1335, 0.9484, 0.6548], ["O", 0.213, 0.5047, 0.1634], ["O", 0.927, 0.0912, 0.6426], ["N", 0.8256, 0.2838, 0.6675], ["N", 0.278, 0.9098, 0.2338], ["O", 0.7033, 0.3934, 0.5159], ["O", 0.6608, 0.13, 0.6967], ["Ge", 0.2425, 0.6898, 0.9312], ["O", 0.3049, 0.4547, 0.7284], ["O", 0.6141, 0.3999, 0.0492], ["O", 0.4125, 0.0343, 0.5662], ["O", 0.5258, 0.9082, 0.7096], ["O", 0.3694, 0.823, 0.5775], ["O", 0.9872, 0.9496, 0.8364], ["N", 0.7635, 0.1521, 0.4911], ["O", 0.1519, 0.6833, 0.2788], ["Si", 0.3093, 0.1014, 0.5132], ["Si", 0.3213, 0.2585, 0.9979], ["O", 0.6839, 0.9811, 0.1338], ["O", 0.1631, 0.7872, 0.8541], ["Si", 0.1377, 0.6888, 0.4114], ["N", 0.4429, 0.4916, 0.9018], ["O", 0.3256, 0.37, 0.3016], ["Ge", 0.8826, 0.9066, 0.4441], ["O", 0.5081, 0.4075, 0.5988], ["O", 0.8922, 0.7728, 0.3985], ["N", 0.2067, 0.5463, 0.9104], ["O", 0.5625, 0.8904, 0.5027], ["O", 0.3424, 0.922, 0.9449], ["O", 0.6859, 0.7677, 0.1242], ["O", 0.2682, 0.3039, 0.1101], ["O", 0.9881, 0.4097, 0.3651], ["O", 0.6185, 0.5843, 0.5459], ["Si", 0.5875, 0.4619, 0.5027], ["Si", 0.7473, 0.0876, 0.3713], ["Si", 0.31, 0.4614, 0.8611], ["Si", 0.9503, 0.5089, 0.4449], ["N", 0.8326, 0.3938, 0.9956], ["O", 0.9789, 0.5628, 0.0142], ["Ge", 0.3803, 0.4717, 0.6118], ["Si", 0.8518, 0.8009, 0.673], ["O", 0.7725, 0.5669, 0.1343], ["Ge", 0.6832, 0.6095, 0.6722], ["O", 0.2275, 0.1467, 0.6085], ["Ge", 0.0723, 0.8542, 0.7662], ["O", 0.2327, 0.0146, 0.4439], ["N", 0.8323, 0.1092, 0.2545], ["O", 0.1066, 0.8098, 0.458], ["Ge", 0.748, 0.2129, 0.7784], ["Si", 0.3078, 0.4106, 0.178], ["O", 0.2385, 0.7075, 0.0777], ["Si", 0.5704, 0.8045, 0.4016], ["O", 0.0496, 0.5979, 0.4545], ["N", 0.6821, 0.1955, 0.0722], ["O", 0.9701, 0.7618, 0.7225], ["O", 0.8518, 0.1379, 0.8518], ["O", 0.4537, 0.2625, 0.0046], ["O", 0.3803, 0.7176, 0.8837], ["O", 0.758, 0.9553, 0.393], ["Si", 0.7097, 0.1061, 0.1739], ["O", 0.9669, 0.2393, 0.4936], ["O", 0.036, 0.2084, 0.2863], ["O", 0.2953, 0.0501, 0.7809], ["Si", 0.6141, 0.8713, 0.1639], ["N", 0.5907, 0.6755, 0.7681], ["Si", 0.3456, 0.0488, 0.9025], ["Ge", 0.9753, 0.0787, 0.2841], ["O", 0.7609, 0.8494, 0.7593], ["O", 0.7454, 0.4858, 0.7107], ["O", 0.7781, 0.6296, 0.9527], ["Si", 0.2891, 0.3241, 0.4194], ["O", 0.4645, 0.7215, 0.4179], ["N", 0.5639, 0.6112, 0.0216], ["N", 0.2164, 0.957, 0.1891], ["O", 0.879, 0.8969, 0.5861], ["Si", 0.3716, 0.7047, 0.5149]]}, "structure_after_r2scan": {"lattice_angstrom": [[11.95, 0.081, 0.238], [0.081, 12.449, 0.361], [0.238, 0.361, 12.136]], "sites_fractional": [["O", 0.8582, 0.5676, 0.3944], ["Si", 0.242, 0.6345, 0.1935], ["O", 0.3056, 0.3943, 0.5243], ["O", 0.5141, 0.9022, 0.1056], ["O", 0.5933, 0.8434, 0.909], ["N", 0.0072, 0.0018, 0.4054], ["Ge", 0.5682, 0.1821, 0.9742], ["Ge", 0.9532, 0.0733, 0.7736], ["Si", 0.4731, 0.8971, 0.5843], ["O", 0.4014, 0.5978, 0.6016], ["O", 0.9245, 0.455, 0.5666], ["Si", 0.8447, 0.5242, 0.0229], ["Si", 0.6953, 0.6507, 0.0577], ["O", 0.4172, 0.4543, 0.13], ["Ge", 0.0798, 0.46, 0.9758], ["Ge", 0.5073, 0.5882, 0.2767], ["Ge", 0.4944, 0.9283, 0.9681], ["Ge", 0.5995, 0.1701, 0.584], ["Ge", 0.1246, 0.9447, 0.5008], ["O", 0.2616, 0.6676, 0.4641], ["N", 0.4901, 0.071, 0.921], ["O", 0.6871, 0.7111, 0.3823], ["Ge", 0.625, 0.8217, 0.7712], ["O", 0.6332, 0.1049, 0.2978], ["Ge", 0.5011, 0.6341, 0.8846], ["O", 0.087, 0.1316, 0.7653], ["O", 0.5845, 0.8644, 0.2874], ["Si", 0.0416, 0.2932, 0.3956], ["Si", 0.7166, 0.3262, 0.0074], ["O", 0.3594, 0.6236, 0.2541], ["N", 0.8001, 0.6953, 0.5992], ["O", 0.2891, 0.3396, 0.9171], ["Si", 0.8543, 0.1874, 0.5686], ["O", 0.5247, 0.4844, 0.3973], ["Si", 0.8035, 0.4096, 0.6143], ["Ge", 0.8104, 0.6863, 0.4475], ["O", 0.3626, 0.1989, 0.4347], ["O", 0.2747, 0.1383, 0.9914], ["N", 0.6571, 0.2781, 0.8859], ["O", 0.1618, 0.2774, 0.4457], ["Si", 0.5115, 0.4805, 0.0314], ["Si", 0.1894, 0.0653, 0.7088], ["N", 0.1409, 0.945, 0.6548], ["O", 0.207, 0.508, 0.1754], ["O", 0.9111, 0.0856, 0.6357], ["N", 0.8204, 0.2811, 0.6647], ["N", 0.0856, 0.9942, 0.0761], ["O", 0.7165, 0.4074, 0.5116], ["O", 0.6565, 0.1306, 0.7157], ["Ge", 0.2434, 0.6868, 0.9312], ["O", 0.3069, 0.4461, 0.7377], ["O", 0.6107, 0.3975, 0.0554], ["O", 0.4265, 0.0147, 0.5427], ["O", 0.5258, 0.9053, 0.7037], ["O", 0.3755, 0.808, 0.5784], ["O", 0.9806, 0.944, 0.8321], ["N", 0.7395, 0.1543, 0.4976], ["O", 0.1523, 0.6907, 0.2799], ["Si", 0.3217, 0.0896, 0.5018], ["Si", 0.319, 0.257, 0.0182], ["O", 0.713, 0.9789, 0.1417], ["O", 0.1612, 0.7887, 0.862], ["Si", 0.1426, 0.6962, 0.4129], ["N", 0.4483, 0.495, 0.9036], ["O", 0.3183, 0.3755, 0.3131], ["Ge", 0.8929, 0.908, 0.437], ["O", 0.5181, 0.4042, 0.6051], ["O", 0.9008, 0.7829, 0.3818], ["N", 0.2095, 0.5464, 0.9142], ["O", 0.5776, 0.8609, 0.5051], ["O", 0.3467, 0.9281, 0.959], ["O", 0.6917, 0.7681, 0.1135], ["O", 0.2603, 0.3039, 0.1283], ["O", 0.0148, 0.4189, 0.3701], ["O", 0.6194, 0.5872, 0.5517], ["Si", 0.5952, 0.4694, 0.5069], ["Si", 0.737, 0.0881, 0.381], ["Si", 0.3152, 0.4613, 0.8685], ["Si", 0.9671, 0.5115, 0.4486], ["N", 0.8324, 0.3948, 0.9973], ["O", 0.9779, 0.5587, 0.0177], ["Ge", 0.3828, 0.4587, 0.6163], ["Si", 0.8634, 0.7936, 0.6664], ["O", 0.7666, 0.5628, 0.1345], ["Ge", 0.691, 0.6101, 0.6706], ["O", 0.2474, 0.1319, 0.605], ["Ge", 0.072, 0.8508, 0.7675], ["O", 0.2399, 0.0133, 0.4361], ["N", 0.8317, 0.1174, 0.2667], ["O", 0.1127, 0.814, 0.4581], ["Ge", 0.7445, 0.2146, 0.7852], ["Si", 0.2997, 0.4111, 0.1863], ["O", 0.2392, 0.7042, 0.0758], ["Si", 0.5826, 0.79, 0.3979], ["O", 0.0573, 0.6043, 0.4651], ["N", 0.6838, 0.1923, 0.0768], ["O", 0.9761, 0.7548, 0.7296], ["O", 0.85, 0.1341, 0.8531], ["O", 0.4522, 0.2519, 0.032], ["O", 0.3815, 0.7191, 0.877], ["O", 0.7605, 0.9598, 0.4117], ["Si", 0.7139, 0.103, 0.181], ["O", 0.9459, 0.2355, 0.4753], ["O", 0.0466, 0.2234, 0.2841], ["O", 0.2875, 0.0518, 0.796], ["Si", 0.6322, 0.8741, 0.161], ["N", 0.5984, 0.6785, 0.7664], ["Si", 0.3427, 0.0548, 0.9146], ["Ge", 0.9731, 0.1052, 0.3016], ["O", 0.7659, 0.8492, 0.7432], ["O", 0.7508, 0.4846, 0.7099], ["O", 0.7799, 0.6288, 0.9493], ["Si", 0.2915, 0.3127, 0.4294], ["O", 0.4709, 0.7142, 0.4127], ["N", 0.5622, 0.6122, 0.0224], ["N", 0.0538, 0.0369, 0.1472], ["O", 0.9112, 0.8847, 0.5773], ["Si", 0.3766, 0.696, 0.5149]]}, "run_times": ["r²SCAN and HSE06 on the channel's crystal in our DFT code (4 atoms): 11 s on 16 vCPUs (Intel Xeon).", "melt, quench and vibrations of the glass with PET-MAD, 6 runs (118 atoms): 2,638 to 5,033 s each on 4 vCPUs (AMD EPYC).", "r²SCAN relaxation of the glass in our DFT code, 6 runs (118 atoms): 192 to 680 s each on 16 vCPUs (AMD EPYC, Intel Xeon).", "levels of the glass in our DFT code, once with HSE06 and twice with dielectric-dependent PBE0, 6 runs (118 atoms): 280 to 522 s each on 16 vCPUs (AMD EPYC, Intel Xeon).", "melt and quench of the insulator on the channel with PET-MAD, 10 runs (303 atoms): 642 to 4,480 s each on 16 vCPUs (AMD EPYC, Intel Xeon).", "r²SCAN relaxation of the stack in our DFT code, 10 runs (393 atoms): 382 to 1,134 s each on 16 vCPUs (AMD EPYC, Intel Xeon)."]}